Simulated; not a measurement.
{"formula": "InAlAs2", "space_group": "R3m", "property": "point defect", "of": {"defect": "Si on Al's site"}, "method": {"name": "HSE06 supercell at one k-point, with the atoms held where r²SCAN+rVV10 left them after a search in PBEsol, and corrected for its size", "program": "VASP 6.6.1, with our DFT code for the band gap and the permittivities, and pydefect 0.10.1 for the correction", "known_error": "Twenty donors' levels were 0.13 eV from measured ones on average, but the eight deeper than 0.1 eV were 0.3 off and the worst 1.2."}, "notes": ["Charges from +1 to −3 were calculated, in a supercell of 48 atoms whose images lie 11.0 Å apart. There, at one mean-value k-point, away from Γ, VASP relaxed 19 defect structures with PBEsol, and then, with r²SCAN+rVV10, the best at each charge that the defect held. A relaxation stops, often at its first step in the second functional, once it is predicted to gain under 4 meV more in the first or 8 meV in the second, and that gain is counted. One that runs out of steps may have up to 50 meV left. The size correction (after Kumagai and Oba) uses a static permittivity of 12.2.", "Only the nearest neighbours are listed, so longer bonds may be left out.", "A shallow level's depth isn't the hybrid's own, since the model takes its mass and permittivity from the study in r²SCAN."], "caution": "The crystal's structure or ground state is in some doubt; see the notes after the results.", "structure": {"cell": {"a": 4.149, "c": 20.368}, "sites": [["In", "3a", 0, 0, 0], ["Al", "3a", 0, 0, 0.4989], ["As", "3a", 0, 0, 0.1293], ["As", "3a", 0, 0, 0.6186]], "relaxed_in": "r²SCAN+rVV10", "starting_structure": "a guess, made by putting other elements into another crystal's structure, and relaxing or resizing it with learned potentials"}, "values": {"host_band_gap_eV": 1.38, "stable_charges": [1, 0], "transition_levels": [{"charges": "+1/0", "above_valence_band_eV": 1.38, "below_conduction_band_eV": 0.0, "kind": "shallow donor"}]}, "ground_state": {"method": "r²SCAN+rVV10", "program": "our DFT code", "energy_above_hull_meV_per_atom": 25, "magnetic_order": "none"}, "notes_on_the_results": {"notes": ["VASP then ran HSE06 on three of the defect's structures and on the perfect cell, with the atoms held. Those are the states that were stable in r²SCAN or might become so, and the hybrid hasn't tested any other charge. The valence-band top is the perfect cell's highest level, moved by r²SCAN's step from its k-point to the true top, and the gap of 1.4 eV is HSE06's by our DFT code.", "As the Fermi level rises through the gap, the defect's charge goes from +1 to 0. (+1/0) is shallow: no deeper state of its electron was found, and a hydrogen-like model with a calculated band mass of 0.097 free-electron masses binds it by under 0.01 eV. No negative state was found to be stable in the gap (though the crossing (+1/−1) lies only 0.25 eV inside the conduction band).", "Counting from the valence-band top, the study from r²SCAN+rVV10's energies, in the same gap, has (+1/0) shallow, under 0.01 eV from the conduction-band bottom by a hydrogen-like model.", "At a charge of +1, it has 4 As at 2.36 to 2.45 Å, where Al had 4 As at 2.44 to 2.51 Å.", "The remaining notes are on the crystal's structure and ground state.", "The crystal lies 25 meV per atom above another structure of this formula, one from Alexandria in space group I-42d.", "At its size, the gap in r²SCAN+rVV10 is typically 20 to 40% too narrow, by our tests, and can be under half the real one."]}, "run_times": {"this_property": ["Our DFT code, r²SCAN single point, 2 runs (4 atoms): 5 s (108 k-points) and 5 s (392 k-points) on 4 vCPUs (AMD EPYC).", "Our DFT code, r²SCAN single point with band energies, 3 runs (4 atoms): from 5 s (108 k-points, bands at 68 k-points) to 6 s (196 k-points, bands at 4 k-points) on 4 vCPUs (AMD EPYC), summing to 17 s.", "Our DFT code, HSE06 single point with band energies (4 atoms, 196 k-points, bands at 1 k-point): 26 s on 16 vCPUs (AMD EPYC).", "Our DFT code, r²SCAN DFPT Γ-point phonons, permittivity and Born charges with their ground state (4 atoms, 256 k-points, 1,372-point k-mesh for the density and further k-points of its own for the field's response): 38 s on 16 vCPUs (AMD EPYC).", "pydefect, finite-size charge corrections, 22 runs: 2 to 3 s each on 4 vCPUs (Intel Xeon), summing to 46 s.", "Its runs, timed or not, include those on the perfect crystal, and the semilocal search for the defect's structures."]}}